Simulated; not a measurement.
{"formula": "ScCrO3", "space_group": "P2_13", "property": "refractive index and optical absorption", "method": {"name": "r²SCAN+U by independent particles, moved to HSE06's gap, without excitons, local fields, phonons or spin–orbit coupling", "program": "dft", "known_error": "We have no test on magnets, and in our tests on 54 other crystals with direct gaps over 1.2 eV, it missed the refractive index measured below the gap by 3% on average."}, "notes": ["In a magnet one shift for all transitions is crude, and those within an ion's own shell, which colour many such crystals, are missing. Its magnetic order, with its orbitals, has less symmetry than the given structure, and so adds to any difference between polarisations. Domains, or warmth, would average that part out.", "The onsets share the error of HSE06's gap. In our tests on 44 magnetic insulators of 3d metals, HSE06 missed the measured gap, mostly an edge of absorption, by 0.7 eV on average, and was usually too wide.", "The remaining notes are on the crystal's structure and ground state.", "In our tests on oxides, the gap in r²SCAN with a U missed measured ones by 0.5 eV on average, and was about as often too wide as too narrow.", "r²SCAN+U can choose the wrong magnetic order, or give one to a crystal that really has none."], "caution": "Some of these results are doubtful; see the notes after them.", "structure": {"cell": {"a": 6}, "sites": [["Sc", "4a", 0.368, 0.368, 0.368], ["Cr", "4a", 0.0929, 0.0929, 0.0929], ["O", "12b", 0.0211, 0.277, 0.3625]], "relaxed_in": "r²SCAN+U (U = 1 eV on Cr)", "starting_structure": "a calculated one from the Alexandria database"}, "values": {"refractive_index_at_long_wavelengths": 2.1, "electronic_permittivity": 4.42, "refractive_index_at_589_nm": 2.15, "abbe_number": 31, "onset_of_direct_absorption_at_1_per_μm_eV": 4.5, "onset_above_band_gap_eV": 0.02, "onset_of_direct_absorption_at_10_per_μm_eV": 4.98, "direct_absorption_at_589_nm_per_μm": 0, "efficiency_of_an_ideal_solar_cell_0.5_μm_thick_by_direct_absorption_percent": 0.0}, "ground_state": {"method": "r²SCAN+U", "program": "dft", "energy_above_hull_meV_per_atom": 87, "magnetic_order": "antiferromagnetic"}, "notes_on_the_results": {"notes": ["Every transition is moved up by 1.48 eV, which makes the least direct gap 4.48 eV, as in HSE06. That is also its band gap.", "The transition across r²SCAN+U's least direct gap, at Γ, is weak: its Kane energy 2|p|²/m is 0.02 eV, as a mean over polarisations. The first transition at that point whose mean Kane energy is 1 eV or more lies 2.35 eV higher.", "Some polarisation reaches 1 per μm at 4.49 eV, and at 4.65 eV all of them do, a spread of 0.17 eV.", "Up to 11 eV, the mean ε₂, smoothed by 0.1 eV, has peaks of 4.5 at 6.1 eV, 6.7 at 8.9 eV and 6.3 at 10.3 eV.", "The order of its spins splits polarisations that the given structure makes alike, so the spread of the onsets is unsure, and the birefringence may owe something to that order.", "The remaining notes are on the crystal's structure and ground state.", "Another structure of this formula, one from the Materials Project in space group Pnma, lies 63 meV per atom below the crystal."]}, "run_times": {"this_property": ["HSE06 single point with band energies (20 atoms, 36 k-points, bands at 8 k-points, spin-polarised): 56 s on 16 vCPUs (AMD EPYC).", "r²SCAN+U single point with independent-particle optics (20 atoms, 200 k-points, 100-point k-mesh for the optics, 178 bands, k·p interpolation between the k-points, spin-polarised): 1.9 min on 16 vCPUs (AMD EPYC).", "r²SCAN+U single point with independent-particle optics (20 atoms, 200 k-points, 1 k-point for the optics, 70 empty bands, spin-polarised): 90 s on 16 vCPUs (AMD EPYC).", "Together these used 69 vCPU-minutes."]}}